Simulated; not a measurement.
{"material": "ScCu₂Ga on Si(001)", "family": "metallic compounds on silicon and germanium", "design": {"semiconductor": "Si", "face": "(001)", "contact": "ScCu2Ga"}, "name": "ScCu₂Ga on Si(001)", "semiconductor": "Si", "semiconductor_face": "(001)", "contact": "ScCu2Ga", "contact_structure": "relaxed from COD 1524876", "contact_space_group": "Fm-3m", "spin": "none, so any magnetic order is left out", "terminating_element": null, "segregated_element": null, "method": "Periodic cells of alternating semiconductor and contact, each with two interfaces and its own orientation of the contact, which takes the strain. The learned potential PET-MAD chose each cell's endings and arrangement. Our DFT code then relaxed all but the semiconductor's middle in r²SCAN (PAW, 480 eV). A barrier joins r²SCAN's Fermi level to the bulk's HSE06 band edges through the electrostatic potential in that middle, with spin–orbit coupling in the valence edge. It and the interface energy are means of the cell's two interfaces. The interface energy is against the bulk semiconductor and the strained contact, whose strain energy is the learned potential's, at the chemical potentials given, which are in the middle of any range that is left free, and against the pure element for any added atoms. That with no reservoir has each cell at the potentials that favour it least, of those that the two crystals allow. A relaxation has settled once its forces are under 0.12 eV/Å and the next step promises under 0.03 eV, or once they are under 0.35 eV/Å and two steps have gained under 0.03 eV.", "check_against_measurements": {"summary": "This method failed its comparison with measurements on such contacts. Against published barriers of 12 compound contacts on Si and Ge, half of them sputtered nitrides and most with one reading, it was 0.30 eV off (root mean square). The difference between two contacts was 0.36 eV off, which is worse than the 0.26 eV of predicting none, and had the right sign in only 7 of 18 pairs that differ by 0.2 eV or more. Three of the nitrides, including the worst miss, had an amorphous layer at the interface, which the calculation lacks, but it fails without them too. SiGe and interface energies are unchecked. So these values are this method's, and aren't known to be a real contact's.", "properties": {}}, "notes": ["every interface is clean and at 0 K; the search lets the outer 3 to 4 Å of each crystal mix, which for a reactive metal can take up most or all of the contact, as that may be only 11 Å thick", "the search is short and can miss the lowest arrangement, and the barriers have no image lowering or band bending", "the k-mesh is shifted to leave out the zone's centre, so states at a band's very edge aren't sampled; a negative barrier means that the Fermi level lies in the band, and its size is rough", "VASP supplied the band edges' small steps from the k-mesh to the true extrema, and the spin–orbit shift"], "caution": "Some of these results are doubtful; see the notes after them.", "electron_barrier_eV": 0.1, "hole_barrier_eV": 1.01, "hse06_band_gap_eV": 1.12, "interface_energy_J_per_m2": 0.23, "interface_energy_with_no_reservoir_J_per_m2": 0.91, "values_are": "means over the cells", "cells_without_a_result": 0, "barrier_standard_error_eV": 0.1, "barrier_standard_error_is": "from the 0.14 eV by which such a contact's cells usually scatter", "chemical_potentials_against_the_elements_eV": {"Si": 0.0, "Sc": -0.55, "Cu": -0.27, "Ga": -0.55}, "cells": [{"contact_face": "(100)", "contact_strains_percent": [-0.8, -0.8], "area_angstrom2": 74.0, "formula": "Cu32Ga20Sc24Si85", "electron_barrier_eV": 0.16, "hole_barrier_eV": 0.96, "interface_energy_J_per_m2": 0.36, "depth_of_the_deepest_atom_whose_bonding_differs_from_the_bulks_angstrom": 4.1, "k_mesh": [4, 4, 1], "largest_force_eV_per_angstrom": 0.047, "relaxation_settled": true, "thickest_mixed_layer_angstrom": 2.4, "contact_atoms": 76, "contact_atoms_over_3.6_angstrom_from_the_semiconductors": 48, "structure_from_the_learned_potential": {"lattice_angstrom": [[3.846, 7.693, 0.0], [-7.693, 3.846, 0.0], [-2.034, 5.259, 38.395]], "species": ["Ga", "Ga", "Ga", "Ga", "Sc", "Sc", "Sc", "Sc", "Cu", "Cu", "Cu", "Cu", "Cu", "Cu", "Cu", "Cu", "Sc", "Ga", "Ga", "Ga", "Ga", "Sc", "Si", "Sc", "Sc", "Si", "Si", "Si", "Si", "Sc", "Sc", "Si", "Si", "Si", "Si", "Si", "Si", "Si", "Si", "Si", "Si", "Si", "Si", "Si", "Si", "Si", "Si", "Si", "Si", "Si", "Si", "Si", "Si", "Si", "Si", "Si", "Si", "Si", "Si", "Si", "Si", "Si", "Si", "Si", "Si", "Si", "Si", "Si", "Si", "Si", "Si", "Si", "Si", "Si", "Si", "Si", "Si", "Si", "Si", "Si", "Si", "Si", "Si", "Si", "Si", "Si", "Si", "Si", "Si", "Si", "Si", "Si", "Si", "Si", "Si", "Si", "Si", "Si", "Si", "Si", "Si", "Si", "Si", "Si", "Si", "Si", "Sc", "Sc", "Si", "Si", "Si", "Si", "Sc", "Sc", "Si", "Sc", "Ga", "Ga", "Ga", "Ga", "Sc", "Cu", "Cu", "Cu", "Cu", "Cu", "Cu", "Cu", "Cu", "Sc", "Sc", "Sc", "Sc", "Ga", "Ga", "Ga", "Ga", "Cu", "Cu", "Cu", "Cu", "Cu", "Cu", "Cu", "Cu", "Sc", "Ga", "Sc", "Ga", "Sc", "Ga", "Sc", "Ga", "Cu", "Cu", "Cu", "Cu", "Cu", "Cu", "Cu", "Cu"], "cartesian_positions_angstrom": [[-2.086, 2.228, -16.974], [-5.937, 4.154, -16.993], [-4.054, 8.023, -16.857], [-0.239, 6.113, -16.622], [0.854, 3.038, -16.701], [-1.319, 9.052, -16.698], [-3.266, 5.172, -16.694], [2.905, 7.082, -16.66], [1.681, 5.126, -15.302], [0.807, 8.113, -15.258], [-3.642, 2.983, -15.225], [-1.206, 4.097, -15.244], [-0.69, 1.589, -15.047], [-2.137, 7.006, -15.054], [-3.476, 9.218, -14.64], [-4.67, 6.83, -14.582], [-5.875, 4.195, -14.165], [-1.186, 9.0, -13.867], [-3.095, 4.992, -13.804], [0.67, 3.176, -13.723], [2.815, 7.389, -13.653], [-0.066, 6.055, -13.408], [-5.193, 8.87, -13.079], [-2.532, 2.226, -12.973], [-3.077, 7.375, -12.247], [-0.717, 3.728, -11.66], [-6.982, 3.791, -11.67], [-0.544, 7.999, -11.626], [-4.355, 4.036, -11.621], [1.956, 7.508, -10.822], [1.868, 3.936, -10.787], [-0.258, 5.822, -10.43], [-3.585, 9.473, -10.398], [0.011, 1.876, -10.313], [-3.837, 2.088, -10.223], [-3.974, 5.812, -10.161], [-1.887, 1.925, -8.868], [-2.015, 5.783, -8.874], [2.03, 5.764, -8.85], [-1.887, 9.643, -8.808], [-5.839, 5.749, -8.776], [1.922, 7.697, -7.49], [-1.91, 3.857, -7.513], [-1.909, 7.694, -7.496], [1.927, 3.852, -7.467], [-5.78, 3.836, -7.434], [-0.008, 7.68, -6.126], [-3.828, 3.849, -6.121], [-3.823, 7.699, -6.126], [-7.7, 3.843, -6.109], [-0.01, 3.858, -6.125], [0.0, 9.616, -4.76], [-3.846, 5.77, -4.76], [-3.846, 9.616, -4.76], [0.0, 1.923, -4.76], [0.0, 5.77, -4.76], [1.923, 5.77, -3.4], [-1.923, 1.923, -3.4], [-1.923, 5.77, -3.4], [-1.923, 9.616, -3.4], [-5.77, 5.77, -3.4], [1.923, 7.693, -2.04], [-1.923, 3.846, -2.04], [-1.923, 7.693, -2.04], [-5.77, 3.846, -2.04], [-5.77, 7.693, -2.04], [-3.846, 7.693, -0.68], [-7.693, 3.846, -0.68], [0.0, 3.846, -0.68], [0.0, 7.693, -0.68], [-3.846, 3.846, -0.68], [-3.846, 9.616, 0.68], [0.0, 1.923, 0.68], [0.0, 5.77, 0.68], [0.0, 9.616, 0.68], [-3.846, 5.77, 0.68], [-1.923, 5.77, 2.04], [-1.923, 9.616, 2.04], [-5.77, 5.77, 2.04], [1.923, 5.77, 2.04], [-1.923, 1.923, 2.04], [-1.923, 7.693, 3.4], [-5.77, 3.846, 3.4], [-5.77, 7.693, 3.4], [1.923, 7.693, 3.4], [-1.923, 3.846, 3.4], [0.0, 3.846, 4.76], [0.0, 7.693, 4.76], [-3.846, 3.846, 4.76], [-3.846, 7.693, 4.76], [-3.846, 11.539, 4.76], [0.012, 5.758, 6.086], [-0.015, 9.625, 6.14], [-3.846, 5.767, 6.113], [-3.846, 9.622, 6.122], [-0.006, 1.923, 6.134], [-1.9, 5.693, 7.424], [-5.762, 5.87, 7.485], [1.907, 5.794, 7.444], [-1.938, 9.519, 7.504], [-1.932, 1.95, 7.504], [-1.968, 7.561, 8.801], [1.764, 7.694, 8.857], [-1.878, 3.84, 8.957], [-5.829, 3.579, 9.067], [-5.62, 7.945, 9.036], [0.188, 1.953, 9.459], [-3.935, 5.702, 9.437], [-0.181, 7.176, 10.249], [3.54, 7.147, 10.265], [0.058, 4.557, 10.3], [-3.739, 3.116, 10.299], [-3.526, 8.459, 10.885], [-2.214, 1.308, 11.608], [-5.019, 6.346, 11.719], [-6.052, 3.782, 12.044], [0.31, 2.824, 12.288], [-3.174, 4.517, 12.356], [-1.134, 8.446, 12.435], [2.544, 6.499, 12.505], [-0.342, 5.664, 12.806], [-2.971, 6.871, 13.22], [-5.364, 8.06, 13.282], [-3.149, 9.403, 13.688], [-1.59, 3.146, 13.673], [0.87, 7.9, 13.862], [-0.416, 0.806, 13.886], [-4.1, 2.647, 13.888], [-5.115, 5.522, 13.94], [0.617, 2.902, 15.293], [2.502, 6.379, 15.336], [-1.318, 8.266, 15.329], [-3.02, 4.708, 15.332], [-6.118, 3.615, 15.262], [-4.158, 7.481, 15.493], [-0.292, 5.604, 15.628], [-2.218, 1.764, 15.61], [-4.228, 2.707, 16.814], [-3.151, 9.455, 16.899], [-0.251, 0.754, 16.838], [0.687, 7.536, 16.996], [-2.231, 6.524, 17.084], [-5.164, 5.507, 16.813], [1.615, 4.591, 17.06], [-1.258, 3.65, 17.071], [-0.273, 5.592, 18.514], [-3.272, 4.585, 18.513], [-4.16, 7.483, 18.488], [0.683, 2.621, 18.519], [-2.248, 1.743, 18.54], [-1.285, 8.53, 18.523], [-6.07, 3.654, 18.515], [2.64, 6.554, 18.509], [0.655, 7.518, 19.967], [-2.237, 6.528, 19.959], [-3.18, 9.486, 20.192], [1.651, 4.586, 20.031], [-1.277, 3.672, 19.95], [-4.221, 2.743, 20.214], [-5.132, 5.51, 20.214], [-0.273, 0.73, 20.129]]}, "structure_relaxed_in_r2scan": {"lattice_angstrom": [[3.846, 7.693, 0.0], [-7.693, 3.846, 0.0], [-1.996, 5.291, 38.422]], "species": ["Ga", "Ga", "Ga", "Ga", "Sc", "Sc", "Sc", "Sc", "Cu", "Cu", "Cu", "Cu", "Cu", "Cu", "Cu", "Cu", "Sc", "Ga", "Ga", "Ga", "Ga", "Sc", "Si", "Sc", "Sc", "Si", "Si", "Si", "Si", "Sc", "Sc", "Si", "Si", "Si", "Si", "Si", "Si", "Si", "Si", "Si", "Si", "Si", "Si", "Si", "Si", "Si", "Si", "Si", "Si", "Si", "Si", "Si", "Si", "Si", "Si", "Si", "Si", "Si", "Si", "Si", "Si", "Si", "Si", "Si", "Si", "Si", "Si", "Si", "Si", "Si", "Si", "Si", "Si", "Si", "Si", "Si", "Si", "Si", "Si", "Si", "Si", "Si", "Si", "Si", "Si", "Si", "Si", "Si", "Si", "Si", "Si", "Si", "Si", "Si", "Si", "Si", "Si", "Si", "Si", "Si", "Si", "Si", "Si", "Si", "Si", "Si", "Sc", "Sc", "Si", "Si", "Si", "Si", "Sc", "Sc", "Si", "Sc", "Ga", "Ga", "Ga", "Ga", "Sc", "Cu", "Cu", "Cu", "Cu", "Cu", "Cu", "Cu", "Cu", "Sc", "Sc", "Sc", "Sc", "Ga", "Ga", "Ga", "Ga", "Cu", "Cu", "Cu", "Cu", "Cu", "Cu", "Cu", "Cu", "Sc", "Ga", "Sc", "Ga", "Sc", "Ga", "Sc", "Ga", "Cu", "Cu", "Cu", "Cu", "Cu", "Cu", "Cu", "Cu"], "cartesian_positions_angstrom": [[-2.073, 2.183, -16.982], [-5.932, 4.114, -16.996], [-4.099, 7.996, -16.861], [-0.292, 6.074, -16.64], [0.815, 2.961, -16.687], [-1.358, 8.982, -16.694], [-3.287, 5.14, -16.68], [2.92, 7.077, -16.622], [1.642, 5.098, -15.309], [0.78, 8.062, -15.276], [-3.66, 2.926, -15.244], [-1.236, 4.079, -15.221], [-0.779, 1.589, -14.974], [-2.176, 6.962, -15.012], [-3.534, 9.155, -14.611], [-4.69, 6.786, -14.603], [-5.91, 4.128, -14.164], [-1.24, 8.96, -13.877], [-3.124, 4.953, -13.786], [0.664, 3.169, -13.712], [2.795, 7.322, -13.636], [-0.096, 6.044, -13.39], [-5.238, 8.791, -13.051], [-2.637, 2.169, -12.942], [-3.136, 7.325, -12.19], [-0.805, 3.708, -11.701], [-7.027, 3.801, -11.612], [-0.626, 8.061, -11.631], [-4.411, 4.039, -11.622], [1.887, 7.408, -10.804], [1.754, 4.004, -10.69], [-0.416, 5.878, -10.612], [-3.548, 9.44, -10.359], [-0.034, 1.899, -10.321], [-3.798, 2.114, -10.232], [-4.062, 5.806, -10.135], [-1.879, 1.94, -8.853], [-2.047, 5.794, -8.938], [2.246, 5.782, -8.767], [-1.84, 9.67, -8.816], [-5.9, 5.739, -8.754], [1.937, 7.712, -7.475], [-1.908, 3.89, -7.525], [-1.898, 7.695, -7.528], [1.937, 3.856, -7.464], [-5.778, 3.838, -7.411], [-0.006, 7.676, -6.135], [-3.821, 3.853, -6.12], [-3.811, 7.692, -6.133], [-7.699, 3.849, -6.093], [-0.006, 3.868, -6.132], [0.0, 9.616, -4.76], [-3.846, 5.77, -4.76], [-3.846, 9.616, -4.76], [0.0, 1.923, -4.76], [0.0, 5.77, -4.76], [1.923, 5.77, -3.4], [-1.923, 1.923, -3.4], [-1.923, 5.77, -3.4], [-1.923, 9.616, -3.4], [-5.77, 5.77, -3.4], [1.923, 7.693, -2.04], [-1.923, 3.846, -2.04], [-1.923, 7.693, -2.04], [-5.77, 3.846, -2.04], [-5.77, 7.693, -2.04], [-3.846, 7.693, -0.68], [-7.693, 3.846, -0.68], [0.0, 3.846, -0.68], [0.0, 7.693, -0.68], [-3.846, 3.846, -0.68], [-3.846, 9.616, 0.68], [0.0, 1.923, 0.68], [0.0, 5.77, 0.68], [0.0, 9.616, 0.68], [-3.846, 5.77, 0.68], [-1.923, 5.77, 2.04], [-1.923, 9.616, 2.04], [-5.77, 5.77, 2.04], [1.923, 5.77, 2.04], [-1.923, 1.923, 2.04], [-1.923, 7.693, 3.4], [-5.77, 3.846, 3.4], [-5.77, 7.693, 3.4], [1.923, 7.693, 3.4], [-1.923, 3.846, 3.4], [0.0, 3.846, 4.76], [0.0, 7.693, 4.76], [-3.846, 3.846, 4.76], [-3.846, 7.693, 4.76], [-3.846, 11.539, 4.76], [0.013, 5.759, 6.072], [-0.037, 9.625, 6.144], [-3.846, 5.769, 6.109], [-3.849, 9.629, 6.141], [-0.018, 1.93, 6.121], [-1.89, 5.637, 7.408], [-5.774, 6.065, 7.412], [1.884, 5.842, 7.456], [-1.945, 9.495, 7.553], [-1.945, 1.963, 7.49], [-1.957, 7.489, 8.771], [1.733, 7.734, 8.863], [-1.903, 3.801, 8.969], [-5.876, 3.441, 9.222], [-5.588, 7.979, 9.0], [0.274, 1.884, 9.434], [-3.992, 5.608, 9.339], [-0.193, 7.133, 10.257], [3.486, 7.065, 10.257], [0.049, 4.504, 10.25], [-3.723, 3.04, 10.333], [-3.473, 8.407, 10.831], [-2.166, 1.209, 11.558], [-4.95, 6.313, 11.685], [-6.049, 3.768, 12.01], [0.361, 2.803, 12.266], [-3.173, 4.523, 12.339], [-1.102, 8.421, 12.422], [2.579, 6.458, 12.505], [-0.276, 5.639, 12.794], [-2.942, 6.862, 13.237], [-5.314, 8.016, 13.248], [-3.11, 9.38, 13.644], [-1.605, 3.067, 13.598], [0.921, 7.901, 13.871], [-0.382, 0.79, 13.898], [-4.098, 2.63, 13.855], [-5.095, 5.5, 13.939], [0.608, 2.927, 15.247], [2.553, 6.344, 15.322], [-1.294, 8.263, 15.318], [-2.965, 4.67, 15.318], [-6.102, 3.584, 15.273], [-4.131, 7.436, 15.493], [-0.271, 5.62, 15.628], [-2.19, 1.79, 15.616], [-4.219, 2.7, 16.821], [-3.124, 9.425, 16.925], [-0.227, 0.749, 16.831], [0.734, 7.558, 16.972], [-2.216, 6.515, 17.093], [-5.162, 5.478, 16.772], [1.637, 4.555, 17.054], [-1.229, 3.646, 17.118], [-0.22, 5.596, 18.527], [-3.273, 4.577, 18.528], [-4.152, 7.46, 18.5], [0.701, 2.599, 18.534], [-2.242, 1.749, 18.553], [-1.266, 8.524, 18.541], [-6.054, 3.646, 18.527], [2.665, 6.545, 18.508], [0.685, 7.534, 19.997], [-2.222, 6.512, 19.932], [-3.167, 9.485, 20.208], [1.698, 4.557, 20.083], [-1.272, 3.684, 19.962], [-4.224, 2.749, 20.282], [-5.116, 5.494, 20.248], [-0.28, 0.71, 20.13]]}}, {"contact_face": "(111)", "contact_strains_percent": [6.5, 2.4], "area_angstrom2": 88.8, "formula": "Cu41Ga20Sc27Si96", "electron_barrier_eV": 0.05, "hole_barrier_eV": 1.07, "interface_energy_J_per_m2": 0.09, "k_mesh": [4, 2, 1], "largest_force_eV_per_angstrom": 0.075, "relaxation_settled": true, "thickest_mixed_layer_angstrom": 1.3, "contact_atoms": 88, "contact_atoms_over_3.6_angstrom_from_the_semiconductors": 59, "structure_from_the_learned_potential": {"lattice_angstrom": [[-7.693, 0.0, 0.0], [-3.846, -11.539, 0.0], [-0.725, -0.944, 37.178]], "species": ["Cu", "Cu", "Cu", "Cu", "Cu", "Ga", "Ga", "Ga", "Ga", "Ga", "Cu", "Cu", "Cu", "Cu", "Cu", "Si", "Sc", "Sc", "Sc", "Sc", "Sc", "Sc", "Si", "Si", "Si", "Si", "Si", "Si", "Si", "Si", "Si", "Si", "Si", "Si", "Si", "Si", "Si", "Si", "Si", "Si", "Si", "Si", "Si", "Si", "Si", "Si", "Si", "Si", "Si", "Si", "Si", "Si", "Si", "Si", "Si", "Si", "Si", "Si", "Si", "Si", "Si", "Si", "Si", "Si", "Si", "Si", "Si", "Si", "Si", "Si", "Si", "Si", "Si", "Si", "Si", "Si", "Si", "Si", "Si", "Si", "Si", "Si", "Si", "Si", "Si", "Si", "Si", "Si", "Si", "Si", "Si", "Si", "Si", "Si", "Si", "Si", "Si", "Si", "Si", "Si", "Si", "Si", "Si", "Si", "Si", "Si", "Si", "Si", "Si", "Si", "Si", "Si", "Si", "Si", "Si", "Si", "Cu", "Si", "Sc", "Sc", "Sc", "Sc", "Sc", "Sc", "Cu", "Cu", "Cu", "Cu", "Cu", "Cu", "Cu", "Ga", "Ga", "Ga", "Ga", "Ga", "Cu", "Cu", "Cu", "Sc", "Sc", "Sc", "Sc", "Sc", "Cu", "Cu", "Cu", "Cu", "Cu", "Ga", "Ga", "Ga", "Ga", "Ga", "Cu", "Cu", "Cu", "Cu", "Cu", "Sc", "Sc", "Sc", "Sc", "Sc", "Cu", "Cu", "Cu", "Cu", "Cu", "Ga", "Ga", "Ga", "Ga", "Ga", "Cu", "Cu", "Cu", "Cu", "Cu", "Sc", "Sc", "Sc", "Sc", "Sc"], "cartesian_positions_angstrom": [[-6.359, -9.22, -13.998], [-6.619, -4.552, -14.311], [-2.807, -6.99, -14.283], [-6.599, 0.012, -14.794], [-2.54, -2.447, -13.548], [-1.503, -4.743, -13.615], [-5.349, -6.837, -13.646], [-9.424, -9.368, -13.789], [-5.016, -11.461, -13.696], [-5.713, -2.207, -13.777], [-7.942, -2.2, -12.592], [-3.645, -5.53, -12.477], [-4.096, -9.197, -12.679], [-7.439, -5.951, -12.468], [-7.729, -10.356, -12.365], [-3.997, -1.237, -12.273], [-9.535, -7.7, -11.489], [-5.711, -3.808, -11.409], [-6.424, 0.062, -11.911], [-1.958, -3.864, -11.007], [-5.844, -7.694, -11.056], [-1.881, -0.024, -10.974], [-7.718, -9.546, -10.246], [-3.813, -5.844, -10.24], [-7.648, -5.714, -10.23], [-7.677, -1.953, -10.301], [-3.863, -9.558, -10.335], [-3.88, -2.06, -10.099], [-5.733, -5.755, -8.833], [-9.587, -5.801, -8.844], [-9.646, -9.61, -8.888], [-5.843, -1.936, -8.819], [-5.783, -9.575, -8.848], [-1.873, -1.947, -8.82], [-1.916, 0.018, -7.491], [-9.643, -11.524, -7.502], [-9.607, -7.719, -7.468], [-5.76, -3.842, -7.455], [-5.745, -7.674, -7.459], [-1.908, -3.879, -7.463], [-7.682, -7.693, -6.124], [-7.68, -3.856, -6.112], [-3.829, -7.692, -6.117], [-3.837, -3.848, -6.116], [-3.866, 0.002, -6.148], [0.003, 0.008, -6.124], [-7.693, -5.77, -4.76], [-7.693, -1.923, -4.76], [-3.846, -5.77, -4.76], [-3.846, -1.923, -4.76], [-7.693, -9.616, -4.76], [-3.846, -9.616, -4.76], [-5.77, -9.616, -3.4], [-5.77, -5.77, -3.4], [-9.616, -9.616, -3.4], [-1.923, -5.77, -3.4], [-1.923, -1.923, -3.4], [-5.77, -1.923, -3.4], [-5.77, -7.693, -2.04], [-5.77, -3.846, -2.04], [-9.616, -7.693, -2.04], [-1.923, -3.846, -2.04], [-1.923, 0.0, -2.04], [-5.77, 0.0, -2.04], [0.0, 0.0, -0.68], [-3.846, -7.693, -0.68], [-3.846, 0.0, -0.68], [-7.693, -7.693, -0.68], [-7.693, -3.846, -0.68], [-3.846, -3.846, -0.68], [-3.846, -9.616, 0.68], [-3.846, -5.77, 0.68], [-7.693, -9.616, 0.68], [-7.693, -5.77, 0.68], [-7.693, -1.923, 0.68], [-3.846, -1.923, 0.68], [-5.77, -1.923, 2.04], [-9.616, -9.616, 2.04], [-1.923, -1.923, 2.04], [-5.77, -9.616, 2.04], [-5.77, -5.77, 2.04], [-1.923, -5.77, 2.04], [-5.77, 0.0, 3.4], [-9.616, -7.693, 3.4], [-1.923, 0.0, 3.4], [-5.77, -7.693, 3.4], [-5.77, -3.846, 3.4], [-1.923, -3.846, 3.4], [-3.846, -3.846, 4.76], [-3.846, 0.0, 4.76], [-7.693, -3.846, 4.76], [0.0, 0.0, 4.76], [-3.846, -7.693, 4.76], [-7.693, -7.693, 4.76], [-3.854, -1.943, 6.112], [-7.678, -9.616, 6.099], [-7.701, -1.926, 6.089], [-3.856, -9.6, 6.126], [-3.874, -5.768, 6.149], [-7.682, -5.765, 6.131], [-1.918, -1.936, 7.432], [-5.795, -1.992, 7.443], [-9.592, -9.593, 7.455], [-5.783, -9.561, 7.473], [-9.61, -5.772, 7.48], [-5.795, -5.803, 7.544], [-5.789, -11.534, 8.748], [-5.746, -0.048, 8.728], [-1.81, -3.813, 8.824], [-9.403, -7.69, 8.837], [-5.861, -3.852, 8.91], [-5.898, -7.719, 8.938], [-3.818, -7.775, 10.044], [-3.832, -3.732, 10.096], [-7.701, -0.053, 10.102], [-7.696, -11.522, 10.158], [-7.643, -7.538, 10.439], [-7.671, -3.959, 10.566], [-2.099, -5.798, 10.759], [-1.956, -1.868, 11.034], [-9.684, -9.614, 10.712], [-5.634, -9.597, 11.222], [-5.34, -5.819, 11.141], [-5.712, -1.852, 11.244], [-7.614, -5.824, 12.342], [-3.63, -7.809, 12.431], [-7.716, -0.015, 12.351], [-7.89, -10.891, 12.339], [-3.627, -3.941, 12.345], [-8.645, -8.027, 12.793], [-8.566, -3.608, 12.858], [-6.071, -7.683, 13.375], [-5.965, -3.666, 13.345], [-2.22, -0.492, 13.475], [-9.967, -10.1, 13.437], [-2.209, -5.716, 13.538], [-4.636, -5.646, 14.138], [-4.799, -9.895, 14.057], [-4.903, -0.972, 14.023], [-3.138, -7.935, 15.114], [-7.422, -5.562, 15.072], [-3.079, -3.004, 14.774], [-7.504, -1.559, 14.678], [-7.55, -9.901, 14.992], [-5.64, -3.412, 15.758], [-2.136, -0.538, 15.911], [-10.24, -10.755, 15.708], [-5.894, -7.784, 15.842], [-2.362, -5.443, 15.968], [-4.791, -5.668, 16.787], [-8.559, -3.348, 16.764], [-4.787, -0.968, 16.667], [-4.742, -9.956, 16.662], [-8.518, -7.717, 16.913], [-3.444, -7.708, 17.732], [-7.222, -5.579, 17.77], [-3.517, -3.493, 17.395], [-7.485, -0.818, 17.379], [-7.149, -10.402, 17.644], [-9.847, -10.102, 18.305], [-6.048, -7.981, 18.538], [-2.174, -5.487, 18.579], [-5.981, -3.179, 18.345], [-2.359, -1.277, 18.414], [-4.865, -5.596, 19.379], [-8.427, -3.311, 19.294], [-4.867, -0.873, 19.47], [-4.935, -10.505, 19.099], [-8.643, -7.777, 19.47], [-3.485, -7.833, 20.258], [-7.305, -5.488, 20.304], [-3.614, -3.272, 20.184], [-7.418, -0.956, 19.912], [-7.389, -10.188, 20.253], [-9.848, -10.532, 20.955], [-5.968, -7.519, 21.123], [-2.044, -5.878, 21.154], [-6.175, -3.016, 20.966], [-2.114, -0.847, 21.004], [-4.57, -1.042, 22.234], [-4.8, -10.05, 21.743], [-8.59, -8.085, 22.164], [-4.682, -5.342, 22.11], [-8.872, -3.302, 21.885]]}, "structure_relaxed_in_r2scan": {"lattice_angstrom": [[-7.693, 0.0, 0.0], [-3.846, -11.539, 0.0], [-0.702, -0.964, 37.235]], "species": ["Cu", "Cu", "Cu", "Cu", "Cu", "Ga", "Ga", "Ga", "Ga", "Ga", "Cu", "Cu", "Cu", "Cu", "Cu", "Si", "Sc", "Sc", "Sc", "Sc", "Sc", "Sc", "Si", "Si", "Si", "Si", "Si", "Si", "Si", "Si", "Si", "Si", "Si", "Si", "Si", "Si", "Si", "Si", "Si", "Si", "Si", "Si", "Si", "Si", "Si", "Si", "Si", "Si", "Si", "Si", "Si", "Si", "Si", "Si", "Si", "Si", "Si", "Si", "Si", "Si", "Si", "Si", "Si", "Si", "Si", "Si", "Si", "Si", "Si", "Si", "Si", "Si", "Si", "Si", "Si", "Si", "Si", "Si", "Si", "Si", "Si", "Si", "Si", "Si", "Si", "Si", "Si", "Si", "Si", "Si", "Si", "Si", "Si", "Si", "Si", "Si", "Si", "Si", "Si", "Si", "Si", "Si", "Si", "Si", "Si", "Si", "Si", "Si", "Si", "Si", "Si", "Si", "Si", "Si", "Si", "Si", "Cu", "Si", "Sc", "Sc", "Sc", "Sc", "Sc", "Sc", "Cu", "Cu", "Cu", "Cu", "Cu", "Cu", "Cu", "Ga", "Ga", "Ga", "Ga", "Ga", "Cu", "Cu", "Cu", "Sc", "Sc", "Sc", "Sc", "Sc", "Cu", "Cu", "Cu", "Cu", "Cu", "Ga", "Ga", "Ga", "Ga", "Ga", "Cu", "Cu", "Cu", "Cu", "Cu", "Sc", "Sc", "Sc", "Sc", "Sc", "Cu", "Cu", "Cu", "Cu", "Cu", "Ga", "Ga", "Ga", "Ga", "Ga", "Cu", "Cu", "Cu", "Cu", "Cu", "Sc", "Sc", "Sc", "Sc", "Sc"], "cartesian_positions_angstrom": [[-6.413, -9.104, -13.859], [-6.683, -4.546, -14.366], [-2.842, -6.972, -14.331], [-6.61, 0.024, -14.865], [-2.63, -2.496, -13.459], [-1.497, -4.718, -13.64], [-5.356, -6.782, -13.674], [-9.423, -9.342, -13.825], [-5.05, -11.467, -13.715], [-5.696, -2.212, -13.839], [-7.977, -2.26, -12.617], [-3.614, -5.501, -12.498], [-4.12, -9.188, -12.677], [-7.438, -5.962, -12.483], [-7.787, -10.379, -12.343], [-4.094, -1.201, -12.247], [-9.544, -7.695, -11.521], [-5.712, -3.83, -11.471], [-6.519, 0.042, -12.025], [-1.928, -3.876, -10.956], [-5.824, -7.699, -11.037], [-1.904, -0.056, -10.993], [-7.711, -9.525, -10.236], [-3.795, -5.867, -10.26], [-7.629, -5.707, -10.238], [-7.652, -1.938, -10.326], [-3.852, -9.586, -10.347], [-3.896, -2.105, -10.127], [-5.722, -5.766, -8.83], [-9.581, -5.802, -8.835], [-9.648, -9.605, -8.9], [-5.823, -1.929, -8.818], [-5.763, -9.573, -8.848], [-1.86, -1.954, -8.829], [-1.914, 0.011, -7.506], [-9.648, -11.517, -7.51], [-9.602, -7.723, -7.479], [-5.76, -3.843, -7.462], [-5.741, -7.684, -7.453], [-1.899, -3.874, -7.466], [-7.684, -7.693, -6.12], [-7.676, -3.854, -6.108], [-3.821, -7.691, -6.11], [-3.836, -3.848, -6.119], [-3.864, 0.003, -6.153], [-0.001, 0.002, -6.124], [-7.693, -5.77, -4.76], [-7.693, -1.923, -4.76], [-3.846, -5.77, -4.76], [-3.846, -1.923, -4.76], [-7.693, -9.616, -4.76], [-3.846, -9.616, -4.76], [-5.77, -9.616, -3.4], [-5.77, -5.77, -3.4], [-9.616, -9.616, -3.4], [-1.923, -5.77, -3.4], [-1.923, -1.923, -3.4], [-5.77, -1.923, -3.4], [-5.77, -7.693, -2.04], [-5.77, -3.846, -2.04], [-9.616, -7.693, -2.04], [-1.923, -3.846, -2.04], [-1.923, 0.0, -2.04], [-5.77, 0.0, -2.04], [0.0, 0.0, -0.68], [-3.846, -7.693, -0.68], [-3.846, 0.0, -0.68], [-7.693, -7.693, -0.68], [-7.693, -3.846, -0.68], [-3.846, -3.846, -0.68], [-3.846, -9.616, 0.68], [-3.846, -5.77, 0.68], [-7.693, -9.616, 0.68], [-7.693, -5.77, 0.68], [-7.693, -1.923, 0.68], [-3.846, -1.923, 0.68], [-5.77, -1.923, 2.04], [-9.616, -9.616, 2.04], [-1.923, -1.923, 2.04], [-5.77, -9.616, 2.04], [-5.77, -5.77, 2.04], [-1.923, -5.77, 2.04], [-5.77, 0.0, 3.4], [-9.616, -7.693, 3.4], [-1.923, 0.0, 3.4], [-5.77, -7.693, 3.4], [-5.77, -3.846, 3.4], [-1.923, -3.846, 3.4], [-3.846, -3.846, 4.76], [-3.846, 0.0, 4.76], [-7.693, -3.846, 4.76], [0.0, 0.0, 4.76], [-3.846, -7.693, 4.76], [-7.693, -7.693, 4.76], [-3.859, -1.945, 6.112], [-7.682, -9.615, 6.104], [-7.696, -1.922, 6.09], [-3.86, -9.602, 6.119], [-3.874, -5.768, 6.154], [-7.677, -5.767, 6.13], [-1.917, -1.934, 7.434], [-5.796, -1.982, 7.453], [-9.61, -9.577, 7.434], [-5.781, -9.555, 7.474], [-9.607, -5.766, 7.469], [-5.795, -5.796, 7.548], [-5.785, -11.527, 8.741], [-5.759, -0.02, 8.711], [-1.799, -3.826, 8.82], [-9.424, -7.684, 8.818], [-5.86, -3.845, 8.916], [-5.892, -7.711, 8.94], [-3.824, -7.745, 10.047], [-3.827, -3.717, 10.121], [-7.699, -0.062, 10.096], [-7.702, -11.509, 10.15], [-7.658, -7.573, 10.414], [-7.655, -3.944, 10.59], [-2.087, -5.79, 10.77], [-1.944, -1.865, 11.006], [-9.701, -9.597, 10.707], [-5.634, -9.568, 11.278], [-5.306, -5.811, 11.264], [-5.681, -1.83, 11.289], [-7.634, -5.875, 12.346], [-3.612, -7.823, 12.426], [-7.755, 0.025, 12.338], [-7.919, -10.934, 12.336], [-3.587, -3.932, 12.376], [-8.622, -8.073, 12.795], [-8.553, -3.614, 12.826], [-6.043, -7.659, 13.416], [-5.946, -3.602, 13.394], [-2.234, -0.52, 13.473], [-9.972, -10.135, 13.458], [-2.209, -5.725, 13.555], [-4.631, -5.601, 14.195], [-4.795, -9.911, 14.092], [-4.852, -1.015, 14.082], [-3.132, -7.954, 15.11], [-7.401, -5.534, 15.066], [-3.048, -3.058, 14.831], [-7.505, -1.468, 14.719], [-7.527, -9.905, 14.964], [-5.603, -3.366, 15.788], [-2.222, -0.557, 15.887], [-10.174, -10.732, 15.748], [-5.867, -7.793, 15.842], [-2.33, -5.478, 15.98], [-4.774, -5.652, 16.806], [-8.556, -3.351, 16.79], [-4.747, -0.985, 16.718], [-4.744, -10.024, 16.676], [-8.516, -7.765, 16.917], [-3.442, -7.739, 17.735], [-7.239, -5.601, 17.785], [-3.501, -3.459, 17.463], [-7.437, -0.828, 17.388], [-7.165, -10.36, 17.649], [-9.86, -10.136, 18.354], [-6.052, -7.963, 18.517], [-2.188, -5.524, 18.582], [-6.018, -3.218, 18.377], [-2.288, -1.17, 18.425], [-4.876, -5.629, 19.384], [-8.492, -3.311, 19.309], [-4.836, -0.891, 19.476], [-4.873, -10.427, 19.17], [-8.666, -7.798, 19.461], [-3.506, -7.877, 20.27], [-7.333, -5.503, 20.307], [-3.593, -3.268, 20.17], [-7.398, -0.962, 19.904], [-7.386, -10.18, 20.246], [-9.858, -10.516, 20.98], [-6.018, -7.58, 21.131], [-2.101, -5.836, 21.169], [-6.15, -2.992, 20.982], [-2.114, -0.871, 21.044], [-4.567, -1.022, 22.268], [-4.846, -10.071, 21.825], [-8.605, -8.049, 22.146], [-4.717, -5.375, 22.103], [-8.852, -3.295, 21.925]]}}], "notes_on_the_results": {"notes": ["at electron barriers under 0.11 eV the Fermi level is inside r²SCAN's own conduction band, whose electrons may hold the barrier up", "in 1 of its 2 cells the two crystals have mixed, so the interface isn't abrupt: the barrier there is that of the mixed layer found, and not of the contact's own crystal and face, and the interface energy includes the heat of that reaction, as far as this thin cell and short search let it go", "the search could add or remove atoms at the chemical potentials given, as if from a reservoir, and the interface energy includes what that gained; had the two crystals been their only source, with pure elements left over, the same cells would give 0.91 J/m², or less if those elements reacted in turn"]}, "run_times": ["structure search with the learned potential PET-MAD, 2 runs (161 to 184 atoms): 692 to 1,009 s each on 16 vCPUs (AMD EPYC, Intel Xeon).", "r²SCAN relaxation in our DFT code, 2 runs (161 to 184 atoms): 147 to 175 s each on 16 vCPUs (AMD EPYC).", "r²SCAN single point in our DFT code (161 atoms): 1,141 s on 16 vCPUs (AMD EPYC).", "r²SCAN single point in our DFT code (184 atoms): 191 s on 16 vCPUs (AMD EPYC)."]}